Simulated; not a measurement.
{"formula": "TlCo3O6", "space_group": "C2/m", "property": "band gap under pressure", "method": {"name": "r²SCAN+U (U = 2.3 eV on Co), from cells of slightly less and more volume with the shape and atoms relaxed, at 0 K", "program": "dft", "known_error": "In our tests of r²SCAN on nine mostly stiff crystals without moments, the gap's dE/d ln V was on average 1.0 eV from the measured one and its dE/dP 7 meV per GPa, though a soft crystal's error per GPa can be many times that."}, "notes": ["The slopes leave out spin–orbit coupling, which can change them.", "The remaining notes are on the crystal's structure and ground state.", "In a compound of low-spin Fe, Co or Ni without moments, the gap in r²SCAN+U can be too wide as well as too narrow."], "structure": {"cell": {"a": 4.865, "b": 8.405, "c": 5.675, "beta": 107.53}, "sites": [["Tl", "2a", 0, 0, 0], ["Co", "2d", 0, 0.5, 0.5], ["Co", "4h", 0, 0.1662, 0.5], ["O", "4i", 0.2221, 0, 0.6849], ["O", "8j", 0.2369, 0.3384, 0.6851]], "relaxed_in": "r²SCAN+U (U = 2.3 eV on Co)", "starting_structure": "a calculated one, made by putting other elements into a structure from the Materials Project or the Crystallography Open Database and relaxing it with the learned potential PET-OMat"}, "values": {"gap_slope_with_pressure_meV_per_GPa": 30.0, "gap_slope_with_log_volume_eV": -4.09, "least_direct_gap_slope_with_log_volume_eV": -3.58, "hydrostatic_bulk_modulus_GPa": 136}, "ground_state": {"method": "r²SCAN+U", "program": "dft", "energy_above_hull_meV_per_atom": 44, "band_gap_eV": 1.43, "band_gap_with_spin_orbit_eV": 1.45, "magnetic_order": "none"}, "notes_on_the_results": {"notes": ["With 2% less and more volume (steps of 0.02 in ln V), and the shape and atoms relaxed, the pressure changes by +2.88 and −2.57 GPa, which is a bulk modulus of 136 GPa. Each 1% of volume changes a by 0.25%, b by 0.25% and c by 0.52%, and the angles too.", "The r²SCAN+U gap changes by +81 meV when squeezed and by −83 meV when stretched, so dE/d ln V is −4.09 eV and dE/dP is 30.0 meV per GPa.", "The least direct gap changes by +70 meV when squeezed and by −73 meV when stretched, so its dE/d ln V is −3.58 eV and its dE/dP is 26.3 meV per GPa."]}, "run_times": {"this_property": ["r²SCAN+U relaxation in a fixed cell, 7 runs (10 atoms, 360 k-points): from 5 s (2 steps) to 34 s (4 steps) on 16 vCPUs, summing to 2.3 min.", "r²SCAN+U single point with band energies (10 atoms, 360 k-points, bands at 80 k-points): 20 s on 4 vCPUs (Intel Xeon).", "r²SCAN+U single point with band energies, 2 runs (10 atoms, 360 k-points, bands at 80 k-points): 9 to 12 s each on 16 vCPUs (Intel Xeon).", "Together these used 44 vCPU-minutes."]}}